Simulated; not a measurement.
{"material": "ZnPS₃ on InSe", "family": "stacked monolayers of unlike semiconductors", "design": {"first": "InSe", "second": "ZnPS3"}, "what": "The band offsets of one monolayer on another. The barrier for an electron is the second sheet's conduction edge less the first's, and for a hole the first's valence edge less the second's. Where a sheet's two faces are of different elements, the one named last faces the other sheet. A polar sheet's free structure may be given either way up. No sheet's stability was tested. Structures are Cartesian, in Å.", "method": "Each free sheet is relaxed in r²SCAN+rVV10 within its structure type, after a rough relaxation in PBEsol. Its band edges against the vacuum are HSE06's, with r²SCAN's shift by spin–orbit coupling. A slightly strained common cell, relaxed in r²SCAN+rVV10, adds the dipole that joining makes. It stands for a twisted or incommensurate stack, on which the spacing and binding depend. The sheets' mixing of states and screening of each other are left out, as are excitons, and an alloy is one ordered cell. All is in VASP, without spin polarisation.", "check_against_measurements": {"summary": "No barrier for electrons was scored against a measurement in this family. Five between dichalcogenides of Mo, W or Pt were missed by 0.07 eV on average (Baranowski 2017, Li 2021, Catanzaro 2023, Zhao 2024, Zhang 2025). The one that was found for another sheet, from MoS₂ into BN, is converted from two measurements for holes that disagree (Xing 2020, Huberich 2026), and the calculation is 1.3 eV under their mean. The barrier for holes failed its check, mostly through doubtful measurements that it missed by up to 2.8 eV, as from WSe₂ into SnS₂ (Zribi 2019). It was 0.4 to 0.5 eV too small into BN from three dichalcogenides (Ulstrup 2019, Sushko 2020, Magorrian 2022), and 0.4 too large from MoSe₂ into PbI₂ (Xiao 2020). From WS₂ into GaS it is 0.97 eV, against 0.58 for stoichiometric GaS and 0.92 for a sulphur-poor film (Lu 2021). The least change below is a guess from those misses. No binding energy was checked.", "properties": {"barrier for electrons": {"bar": "unchecked", "least_change_taken_as_resolved": "0.6 eV"}}, "failed": {"barrier for holes": "an error in a change of 1.12 eV, against a bar of 0.35 and 1.07 for predicting no change, mostly through three doubtful measurements among nine"}}, "caution": "Some of these results are doubtful; see the notes after them.", "first": {"name": "InSe", "formula": "InSe", "structure_type": "like GaSe, with pairs of bonded cations", "edges_against_the_facing_vacuum_eV": {"r2SCAN": {"valence": -6.247, "conduction": -4.191}, "HSE06": {"valence": -6.51, "conduction": -4.098}, "HSE06_with_spin_orbit_shift": {"valence": -6.481, "conduction": -4.092}}, "edges_in_this_cell's_zone": ["0.26 Å⁻¹ from Γ", "Γ"], "gap_eV": 2.388, "least_direct_gap_eV": 2.426, "vacuum_rise_from_far_to_facing_side_eV": 0.0, "before_relaxing": {"symbols": ["Se", "In", "In", "Se"], "cell": [[4.0348, 0.0, 0.0], [-2.0174, 3.494239, 0.0], [0.0, 0.0, 19.238218]], "positions": [[0.0, 2.329493, 7.0], [0.0, 0.0, 8.199109], [0.0, 0.0, 11.039109], [0.0, 2.329493, 12.238218]]}, "relaxed": {"symbols": ["Se", "In", "In", "Se"], "cell": [[4.011502, 0.0, 0.0], [-2.005751, 3.474063, 0.0], [0.0, 0.0, 19.338105]], "positions": [[-0.0, 2.316042, 7.0], [-0.0, 0.0, 8.276036], [-0.0, 0.0, 11.062069], [-0.0, 2.316042, 12.338105]]}}, "second": {"name": "ZnPS3", "formula": "ZnPS3", "structure_type": "a honeycomb of cations around pairs of P, like FePS₃", "edges_against_the_facing_vacuum_eV": {"r2SCAN": {"valence": -6.322, "conduction": -3.535}, "HSE06": {"valence": -6.744, "conduction": -3.314}, "HSE06_with_spin_orbit_shift": {"valence": -6.748, "conduction": -3.318}}, "edges_in_this_cell's_zone": ["K", "Γ"], "gap_eV": 3.43, "least_direct_gap_eV": 3.683, "vacuum_rise_from_far_to_facing_side_eV": 0.0, "before_relaxing": {"symbols": ["Zn", "P", "S", "Zn", "P", "S", "S", "S", "S", "S"], "cell": [[6.01046, -0.0, 0.0], [-3.00523, 5.205211, 0.0], [0.0, 0.0, 17.233791]], "positions": [[-0.002636, 3.471663, 8.616895], [-0.002636, 0.001522, 7.511393], [1.977072, 0.001522, 7.0], [3.002595, 1.736592, 8.616895], [3.002595, 5.206733, 9.722397], [3.992448, 3.492256, 10.233791], [0.987218, 1.715998, 10.233791], [1.022887, 5.206733, 10.233791], [2.012741, 3.492256, 7.0], [-0.992489, 1.715998, 7.0]]}, "relaxed": {"symbols": ["Zn", "P", "S", "Zn", "P", "S", "S", "S", "S", "S"], "cell": [[5.941912, 0.0, 0.0], [-2.970956, 5.145847, 0.0], [0.0, 0.0, 17.199653]], "positions": [[-0.002606, 3.432069, 8.599826], [5.939306, 0.001505, 7.505527], [1.957733, 0.001505, 6.999999], [2.96835, 1.716787, 8.599826], [5.939306, 0.001505, 9.694125], [3.948519, 3.449649, 10.199653], [0.977563, 1.699208, 10.199653], [3.978968, 0.001505, 10.199653], [1.988181, 3.449649, 6.999999], [4.959137, 1.699208, 6.999999]]}}, "alignment": "type I, with both carriers lowest in InSe", "barriers_from_first_into_second_eV": {"electron": 0.737, "hole": 0.305}, "stack": {"principal_strains": [[-0.0062, -0.0062], [0.0064, 0.0064]], "spacing_A": 3.522, "rigid_binding_meV_per_A2": 12.42, "rise_of_second_sheet_by_the_dipole_eV": -0.038, "before_relaxing": {"symbols": ["Se", "In", "In", "Se", "Se", "In", "In", "Se", "Se", "In", "In", "Se", "Se", "In", "In", "Se", "Se", "In", "In", "Se", "Se", "In", "In", "Se", "Se", "In", "In", "Se", "Se", "In", "In", "Se", "Se", "In", "In", "Se", "Zn", "P", "S", "Zn", "P", "S", "S", "S", "S", "S", "Zn", "P", "S", "Zn", "P", "S", "S", "S", "S", "S", "Zn", "P", "S", "Zn", "P", "S", "S", "S", "S", "S", "Zn", "P", "S", "Zn", "P", "S", "S", "S", "S", "S"], "cell": [[11.959403, 0.0, 0.0], [-5.979701, 10.357147, 0.0], [0.0, 0.0, 25.876759]], "positions": [[-0.0, 2.301588, 7.0], [0.0, 0.0, 8.276036], [0.0, 0.0, 11.062069], [-0.0, 2.301588, 12.338105], [-1.993234, 5.75397, 7.0], [-1.993234, 3.452382, 8.276036], [-1.993234, 3.452382, 11.062069], [-1.993234, 5.75397, 12.338105], [-3.986468, 9.206353, 7.0], [-3.986468, 6.904765, 8.276036], [-3.986468, 6.904765, 11.062069], [-3.986468, 9.206353, 12.338105], [3.986467, 2.301588, 7.0], [3.986468, 0.0, 8.276036], [3.986468, 0.0, 11.062069], [3.986467, 2.301588, 12.338105], [1.993234, 5.75397, 7.0], [1.993234, 3.452382, 8.276036], [1.993234, 3.452382, 11.062069], [1.993234, 5.75397, 12.338105], [-0.0, 9.206353, 7.0], [-0.0, 6.904765, 8.276036], [-0.0, 6.904765, 11.062069], [-0.0, 9.206353, 12.338105], [7.972935, 2.301588, 7.0], [7.972935, 0.0, 8.276036], [7.972935, 0.0, 11.062069], [7.972935, 2.301588, 12.338105], [5.979701, 5.75397, 7.0], [5.979701, 3.452382, 8.276036], [5.979701, 3.452382, 11.062069], [5.979701, 5.75397, 12.338105], [3.986467, 9.206353, 7.0], [3.986467, 6.904765, 8.276036], [3.986467, 6.904765, 11.062069], [3.986467, 9.206353, 12.338105], [0.312622, 3.623897, 17.276932], [6.292324, 0.171514, 18.371231], [8.295772, 3.641587, 18.876759], [9.282175, 1.897705, 17.276932], [6.292324, 0.171514, 16.182633], [10.29922, 0.171514, 15.677105], [-1.690825, 3.641588, 15.677105], [7.278727, 1.880014, 15.677105], [-0.67378, 1.880014, 18.876759], [8.26513, 0.171514, 18.876759], [6.292324, 3.623897, 17.276932], [0.312623, 0.171514, 18.371231], [2.31607, 3.641587, 18.876759], [3.302473, 1.897705, 17.276932], [0.312623, 0.171514, 16.182633], [4.319519, 0.171514, 15.677105], [4.288877, 3.641588, 15.677105], [1.299026, 1.880014, 15.677105], [5.305921, 1.880014, 18.876759], [2.285429, 0.171514, 18.876759], [-2.677228, 8.80247, 17.276932], [3.302473, 5.350087, 18.371231], [5.305921, 8.82016, 18.876759], [6.292324, 7.076279, 17.276932], [3.302473, 5.350087, 16.182633], [7.309369, 5.350088, 15.677105], [-4.680675, 8.820161, 15.677105], [4.288876, 7.058587, 15.677105], [-3.663631, 7.058587, 18.876759], [5.275279, 5.350087, 18.876759], [3.302473, 8.80247, 17.276932], [-2.677228, 5.350087, 18.371231], [-0.67378, 8.82016, 18.876759], [0.312623, 7.076279, 17.276932], [-2.677228, 5.350087, 16.182633], [1.329668, 5.350088, 15.677105], [1.299026, 8.820161, 15.677105], [-1.690825, 7.058587, 15.677105], [2.31607, 7.058587, 18.876759], [-0.704422, 5.350087, 18.876759]]}, "relaxed": {"symbols": ["Se", "In", "In", "Se", "Se", "In", "In", "Se", "Se", "In", "In", "Se", "Se", "In", "In", "Se", "Se", "In", "In", "Se", "Se", "In", "In", "Se", "Se", "In", "In", "Se", "Se", "In", "In", "Se", "Se", "In", "In", "Se", "Zn", "P", "S", "Zn", "P", "S", "S", "S", "S", "S", "Zn", "P", "S", "Zn", "P", "S", "S", "S", "S", "S", "Zn", "P", "S", "Zn", "P", "S", "S", "S", "S", "S", "Zn", "P", "S", "Zn", "P", "S", "S", "S", "S", "S"], "cell": [[11.959403, 0.0, 0.0], [-5.979701, 10.357147, 0.0], [0.0, 0.0, 26.078126]], "positions": [[0.000163, 2.299071, 7.0], [-0.000727, -0.000494, 8.294608], [-0.002105, 0.000113, 11.082184], [-0.005434, 2.303427, 12.371328], [-1.992683, 5.754276, 7.000607], [9.966658, 3.451616, 8.288841], [9.967048, 3.45029, 11.069902], [-1.995781, 5.74594, 12.369304], [-3.988076, 9.206082, 7.001389], [7.972229, 6.903631, 8.290121], [7.970339, 6.901548, 11.078059], [-3.979669, 9.20921, 12.359802], [3.986859, 2.302018, 7.00034], [3.986618, 2e-05, 8.288925], [3.98787, 0.002661, 11.070027], [3.986502, 2.295328, 12.371783], [1.991796, 5.753726, 7.002133], [1.992873, 3.450903, 8.29018], [1.994463, 3.447677, 11.078165], [2.001971, 5.756705, 12.359535], [0.000139, 9.204207, 7.000694], [-0.000748, 6.90427, 8.293603], [-0.001366, 6.905353, 11.082801], [-0.006069, 9.20946, 12.370541], [7.97137, 2.301179, 7.001708], [7.972668, -0.000864, 8.290243], [7.972813, -0.001161, 11.078074], [7.979222, 2.305457, 12.361966], [5.97991, 5.751777, 7.00035], [5.979038, 3.451901, 8.293799], [5.977907, 3.452531, 11.081626], [5.973774, 5.754608, 12.372036], [3.987209, 9.206906, 7.000259], [3.987535, 6.904689, 8.288757], [3.990776, 6.905709, 11.069614], [3.984578, 9.19967, 12.370965], [0.323162, 3.636543, 17.476355], [6.288844, 0.169391, 18.572993], [8.299469, 3.646516, 19.073419], [9.285744, 1.899247, 17.49723], [6.289857, 0.166532, 16.385635], [10.305333, 0.181018, 15.887077], [-1.695273, 3.646442, 15.880197], [7.267642, 1.870805, 15.89507], [-0.666657, 1.876407, 19.075386], [8.252671, 0.171708, 19.075584], [6.301738, 3.635979, 17.477407], [0.31024, 0.171918, 18.57521], [2.322453, 3.646337, 19.077738], [3.30316, 1.896511, 17.495301], [0.311672, 0.17129, 16.388311], [4.324405, 0.168659, 15.878723], [4.285158, 3.651829, 15.886567], [1.30637, 1.86571, 15.88992], [5.309961, 1.872958, 19.073552], [2.274142, 0.16971, 19.076893], [-2.666585, 8.813518, 17.47616], [3.300128, 5.350314, 18.572765], [5.305601, 8.827394, 19.07691], [6.293752, 7.079211, 17.498181], [3.29917, 5.35019, 16.385134], [7.318931, 5.34861, 15.87988], [-4.694061, 8.817513, 15.904245], [4.277686, 7.050464, 15.877303], [-3.657442, 7.050945, 19.074998], [5.265429, 5.35146, 19.072828], [3.310851, 8.814426, 17.475512], [-2.678059, 5.349929, 18.56969], [-0.671371, 8.824329, 19.078126], [0.313801, 7.077377, 17.498707], [-2.675327, 5.350044, 16.381098], [1.323853, 5.34334, 15.90648], [1.305361, 8.82472, 15.894711], [-1.694785, 7.058928, 15.892091], [2.323765, 7.053104, 19.077032], [-0.716313, 5.348484, 19.077022]]}}, "notes_on_the_results": {"warnings": ["One barrier is too near zero for this method to settle the type of alignment."]}, "run_times": ["r²SCAN+rVV10 relaxation of a free sheet in VASP, on 8×8 k-points (4 atoms): 367 s on 16 vCPUs (AMD EPYC).", "r²SCAN and HSE06 bands of a free sheet in VASP, on 12×12 k-points (4 atoms): 353 s on 16 vCPUs (AMD EPYC).", "r²SCAN bands of a free sheet with spin–orbit coupling in VASP, on 24×24 k-points (4 atoms): 667 s on 16 vCPUs (AMD EPYC).", "r²SCAN+rVV10 relaxation of a free sheet in VASP, on 6×6 k-points (10 atoms): 965 s on 16 vCPUs (AMD EPYC).", "r²SCAN and HSE06 bands of a free sheet in VASP, on 6×6 k-points (10 atoms): 198 s on 60 vCPUs (AMD EPYC).", "r²SCAN bands of a free sheet with spin–orbit coupling in VASP, on 6×6 k-points (10 atoms): 126 s on 60 vCPUs (Intel Xeon).", "r²SCAN+rVV10 search for the stack's spacing in VASP, on 2×2 k-points (76 atoms): 2,560 s on 60 vCPUs (Intel Xeon).", "r²SCAN+rVV10 relaxation of the stack in VASP, on 2×2 k-points (76 atoms): 1,036 s on 60 vCPUs (Intel Xeon).", "r²SCAN+rVV10 energy and dipole of the stack in VASP, on 2×2 k-points (76 atoms): 781 s on 60 vCPUs (AMD EPYC).", "r²SCAN+rVV10 energy and dipole of the stack's lower sheet in VASP, on 2×2 k-points (36 atoms): 255 s on 60 vCPUs (Intel Xeon).", "r²SCAN+rVV10 energy and dipole of the stack's upper sheet in VASP, on 2×2 k-points (40 atoms): 288 s on 60 vCPUs (AMD EPYC)."]}